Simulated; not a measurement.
{"formula": "CsRbCdI4", "space_group": "P2_1/m", "property": "orbital make-up of the electronic states", "method": {"name": "r²SCAN+rVV10, with Löwdin's projections of the states", "program": "our DFT code", "known_error": "In our tests on 61 crystals, our DFT code and VASP agreed within 0.05 eV on a centre and 1 point on a share nine times in ten, but another choice of orbitals often changes a share by 10 to 60% of itself, and typically moves a centre by 0.1 eV, or by 0.3 for an early metal's d and 0.7 for a metal's p."}, "notes": ["Our DFT code projects the states on free atoms' orbitals, made orthogonal by Löwdin's method, and our own script averages over energy, so counts and shares are approximate.", "A shell's centre is the mean energy of the middle 80% of its filled states, over all its element's atoms, and its marks are the means around their 10% and 90% points. Its count includes its share of the bonds, so a formally empty shell has one too.", "In our tests against measurement (in arXiv:1505.05245 and arXiv:2007.11150), r²SCAN put the d states of Zn and Cd 1.6 to 3.2 eV too high.", "Energies are from the valence-band top, and states are counted down to −17 eV. A shell may have gaps between its marks, so its centre is a mean and needn't be a level. Weight in a distant band can pull a mark far out, and the centre too.", "The shares of the highest filled and the lowest empty state are means over any states that are degenerate with them. Those within 0.3 eV can differ, since a flatter band nearby can outweigh that state.", "The empty d shell of Cs isn't projected on, so the other atoms' shares take in part of that weight.", "These states are calculated without spin–orbit coupling, which would split Cs 5p, I 5p and Rb 4p.", "The remaining notes are on the crystal's structure and ground state.", "The gap of a halide in r²SCAN+rVV10 is typically 25 to 35% too narrow, by our tests.", "With spin–orbit coupling a gap in r²SCAN+rVV10 is usually too narrow, so it needn't be nearer the real one than the gap without."], "caution": "Some of these results are doubtful; see the notes after them.", "values": {"filled_shells": {"Cs 5p": {"electrons_per_atom": 6.0, "centre_eV": -7.43, "lower_mark_eV": -7.6, "upper_mark_eV": -7.4}, "Rb 4p": {"electrons_per_atom": 6.0, "centre_eV": -9.98, "lower_mark_eV": -10.0, "upper_mark_eV": -9.9}, "Cd 4d": {"electrons_per_atom": 10.0, "centre_eV": -7.69, "lower_mark_eV": -7.7, "upper_mark_eV": -7.6}, "I 5p": {"electrons_per_atom": 5.6, "centre_eV": -1.14, "lower_mark_eV": -2.4, "upper_mark_eV": -0.5}}, "shares_within_0.3_eV_of_the_valence_band_top_percent": {"I 5p": 97, "Cd 4d": 1, "the rest": 2}, "shares_within_0.3_eV_of_the_conduction_band_bottom_percent": {"I 5p": 25, "the rest": 75}, "shares_of_the_highest_filled_state_percent": {"I 5p": 97, "Cd 4d": 1, "the rest": 1}, "shares_of_the_lowest_empty_state_percent": {"I 5p": 20, "the rest": 80}}, "structure": {"cell": {"a": 7.745, "b": 8.262, "c": 10.759, "beta": 110.38}, "sites": [["Cs", "2e", 0.2276, 0.25, 0.4236], ["Rb", "2e", 0.2947, 0.25, 0.9561], ["Cd", "2e", 0.7039, 0.25, 0.7962], ["I", "2e", 0.8961, 0.25, 0.0688], ["I", "2e", 0.9124, 0.25, 0.6328], ["I", "4f", 0.463, 0.5135, 0.7378]], "relaxed_in": "r²SCAN+rVV10", "starting_structure": "a calculated one, made by putting other elements into a structure from the Materials Project or the Crystallography Open Database and relaxing it with the learned potential PET-OMat"}, "ground_state": {"method": "r²SCAN+rVV10", "program": "our DFT code", "energy_above_hull_meV_per_atom": 5, "magnetic_order": "none"}, "notes_on_the_results": {"notes": ["The highest energy at which Cs 5p holds most of the states is −7.34 eV, and the next band begins 3.65 eV above that. The highest energy at which Rb 4p holds most of the states is −9.89 eV, and the next band begins 2.10 eV above that.", "The rest of the states lies in shells that aren't named, such as most elements' outer s, or in no orbital, as between the atoms. At the conduction-band bottom it is so large that the named shells are a poor description. Most metals' empty p shells aren't projected on, so their neighbours' counts and shares take in part of that weight."]}, "run_times": {"this_property": ["Our DFT code, r²SCAN+rVV10 single point with density of states (14 atoms, 36 k-points, 336-point k-mesh for the density of states): 2.2 min on 16 vCPUs (Intel Xeon)."]}}